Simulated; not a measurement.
{"reaction": "[Ru(H₂O)₆]³⁺ + CH₄N₂S ⇌ [Ru(CH₄N₂S)(H₂O)₅]³⁺ + H₂O", "what": "Binding of CH₄N₂S, to give Ru(III) with 1 × thiourea, at a net charge of +3", "ligand": {"name": "thiourea", "as_a_neutral_molecule": "CH₄N₂S", "SMILES_without_its_movable_protons,_and_with_its_donors_numbered": "NC(N)=[S:1]"}, "about": "An equilibrium in water at 25 °C and infinite dilution, of the sort that decides what wet etches, cleans and polishes dissolve and keep in solution. A complex here has one central atom, and is given in its lowest form found, with whatever number of bound waters that has. Ions and ligands are crossed to fill series, so many of these species would really precipitate, polymerise or react further, or form too slowly to be seen, and none of that is considered.", "series": ["Binding of CH₄N₂S, to give M(III) with 1 × thiourea, at a net charge of +3", "Binding of L, with a charge of 0, to give Ru(III) with 1 × L, at a net charge of +3", "Binding of CH₄N₂S, to give Ru(III) with n × thiourea, at a net charge of +3"], "method": {"solvent": "There are two models of the water, both inside a continuum. The fuller one gives each solute 12 explicit outer waters, beyond any that are bound to its centre. The other has no outer waters. The continuum has no hydrogen bonds, and hydrates small or highly charged ions too weakly, so without outer waters a reaction that neutralises charge is often too favourable by many powers of ten.", "structures": "The learned potential OrbMol-v2, with a cheap continuum and corrections from DFT, searched the number of bound waters, the donors, the protons' places, the shape and the conformation. The lowest forms were then relaxed in B3LYP-D4 by PySCF, in C-PCM water with SMD's radii, with def2-SVP on H to F, def2-TZVP on heavier atoms (less the main groups' f functions), and diffuse functions on N, chalcogens and halogens. They were ranked by their free energy in ωB97M-V, the main method, less 8 kJ/mol for each bound water, which is our estimate of its gain from outer waters. The lowest was given outer waters, as were any close second and any likely form with one or two more bound waters, which may last only among outer ones. The lowest of those was then taken, by that method and the potential's vibrations, or by DFT's own where those were in doubt. It's used in every method. The model with no outer waters uses the form from which that cluster was begun, which needn't be its own lowest. Except under its clusters, a species is described below as it is with no outer waters.", "outer_waters": "The learned potential searched about 250 arrangements of the outer waters on that form, and B3LYP-D4 relaxed the whole of the likeliest cluster in which the solute keeps its protons and ligands. Its vibrations are from one-sided differences of DFT's forces, less the potential's estimate of their anharmonic error. A solute X has the chemical potential of X(H₂O)₁₂, less that of (H₂O)₁₂ at a twelfth of the liquid's concentration. One minimum so stands for the liquid's many arrangements. Bound waters may come off as it relaxes, which leaves more than 12 outer ones, and those further ones are subtracted at water's own chemical potential. The solute's conformation isn't searched again among the waters, so it may keep an inner hydrogen bond that they would really open. A free ligand, or an ion with only water's ligands, usually has the mean of two or three independent searches. Any CCSD(T) value with outer waters is ωB97M-V's, plus what CCSD(T) changes in the reaction without them, in which each proton is for this counted as H₃O⁺ less H₂O. There is none if a species has another form among the waters.", "free_energies": "All methods share the terms for nuclear motion: a rigid rotor with B3LYP-D4's unscaled harmonic vibrations, from differences of its forces, with Grimme's free-rotor entropy for modes under about 100 cm⁻¹. Small imaginary wavenumbers, which waters' nearly free turns often give, count as real. The terms include the spin's multiplicity and the symmetry number, which for a complex and its clusters is that of its donors on the nearest ideal polyhedron, halved if it's chiral and its ligand isn't. A linear complex has the whole molecule's, if that is larger. Other forms, conformers and orbital degeneracy aren't counted. Solutes are at 1 mol/L, and water is the pure liquid.", "energies": "Final energies are single points by PySCF, in the def2-TZVPD basis with density fitting, in SMD's continuum of water at 25 °C, with SMD18's radii for Br and I and at least 2 Å for each metal. Elements past Kr have def2's scalar-relativistic core potentials, and there is no other relativity, no spin–orbit coupling and no counterpoise correction. The second continuum is C-PCM, with 1.2 times the van der Waals radii (1.32 Å for H, and at least 2.4 Å for metals) and no surface tensions. The values in a vacuum are on the same structures. There most ions with two or more negative charges don't bind their last electrons, which only the basis holds in. Open shells are unrestricted. Several fillings of the centre's open shell were tried where its levels lie close.", "water": "With outer waters, a water molecule's chemical potential is the step from (H₂O)₁₂ to (H₂O)₁₃, by the means of about 16 searches of each. Without them, it's that of one molecule in the continuum, at 55.34 mol/L.", "properties": "Charges, spins and Wiberg's bond orders are of ωB97M-V's orbitals in SMD, in intrinsic atomic orbitals that are built on the free atoms' Hartree–Fock orbitals. The frontier levels are that calculation's too, where the lowest empty one is often a diffuse state, and the dipole is about the centre of mass.", "tests": "Of 464 species that were searched again with twice the starts, 13 came out over 14 kJ/mol lower with outer waters, which is 2.5 powers of ten in a constant, and 13 as much higher. The largest fall was 25 kJ/mol. Of 925 searches of outer waters on ions that had several, 1 ended over 25 kJ/mol above their middle one, or the lower of two. Such a stray is left out, but wouldn't be noticed in a complex with a ligand, which nearly always has only one. In 189 reactions with no outer waters, ωB97M-V/def2-QZVPPD was 2.9 kJ/mol from the main method on average (4.2% of their free energies' mean size). In 189 reactions with no outer waters, ωB97M-V by Psi4 was 0.9 kJ/mol from the main method on average (1.3% of their free energies' mean size).", "runs": "The runs below include those on rival forms, whose warnings needn't apply to the forms that are used."}, "doubts": ["Some of these results are doubtful; see the notes after them."], "results": [{"model": "with 12 outer waters", "equation": "[Ru(H₂O)₆]³⁺ + CH₄N₂S ⇌ [Ru(CH₄N₂S)(H₂O)₅]³⁺ + H₂O", "known_error": "Against 553 binding constants that were measured, or follow from measured constants, ωB97M-V's values with 12 outer waters were 2.5 powers of ten off on average (50% of their mean size), with a mean error of +1.8. The other methods' average misses were: PBE0-D3(BJ) 3.3, r²SCAN-D4 2.9, CCSD(T) 2.5 (on 131). Between like-charged cases that differ only in the ion or the ligand, the 2741 changes were off by 67% of their measured mean size, and 92% of the 1754 of a power of ten or more had the right sign. Within one oxidation state, the 2708 changes were off by 67% of their measured mean size, and 92% of the 1736 of a power of ten or more had the right sign. The check of ωB97M-V, whose marks were 2 powers of ten, 50% and 85%, was missed. For the 270 with a ligand that we class, like this one, as binding by one donor, the mean error was +0.3, with a standard deviation of 1.9. Too few have this case's charges or this ion or this ligand to give an error for those.", "scatter": "Independent searches of one solute's outer waters scatter by about 6 kJ/mol, which here is a standard deviation of about 1.3 in the value.", "log₁₀ K of binding": {"ωB97M-V": 5.7, "PBE0-D3(BJ)": 6.9, "r²SCAN-D4": 7.3}, "agreement": "The 3 methods agree in sign, and span 1.6, or 28% of ωB97M-V's value. They share the structures and the model of the water, whose errors aren't in that spread."}, {"model": "with no outer waters", "equation": "[Ru(H₂O)₆]³⁺ + CH₄N₂S ⇌ [Ru(CH₄N₂S)(H₂O)₅]³⁺ + H₂O", "known_error": "Against 553 binding constants that were measured, or follow from measured constants, ωB97M-V's values with no outer waters were 9.3 powers of ten off on average (185% of their mean size), with a mean error of +9.3. The other methods' average misses were: PBE0-D3(BJ) 10.0, r²SCAN-D4 10.1, LC-ωPBE-D3(BJ) 10.4, CCSD(T) 9.1 (on 188). Between like-charged cases that differ only in the ion or the ligand, the 2741 changes were off by 121% of their measured mean size, and 93% of the 1754 of a power of ten or more had the right sign. Within one oxidation state, the 2708 changes were off by 120% of their measured mean size, and 93% of the 1736 of a power of ten or more had the right sign. The check of ωB97M-V, whose marks were 2 powers of ten, 50% and 85%, was missed. For the 270 with a ligand that we class, like this one, as binding by one donor, the mean error was +6.9, with a standard deviation of 5.1. Too few have this case's charges or this ion or this ligand to give an error for those.", "log₁₀ K of binding": {"ωB97M-V": 8.9, "PBE0-D3(BJ)": 11.8, "r²SCAN-D4": 12.3, "LC-ωPBE-D3(BJ)": 9.8}, "agreement": "The 4 methods agree in sign, and span 3.4, or 38% of ωB97M-V's value. They share the structures and the model of the water, whose errors aren't in that spread.", "in_another_continuum": {"ωB97M-V in C-PCM": 12.1}}], "free_energy's_parts_kJ_per_mol": {"ωB97M-V energy in a vacuum": -291.5, "ωB97M-V SMD solvation": 226.6, "B3LYP-D4 nuclear motion, with spin and symmetry": 14.0, "total with no outer waters": -50.9, "ωB97M-V change to the model with outer waters": 18.4, "total with 12 outer waters": -32.5}, "species": [{"species": "[Ru(H₂O)₆]³⁺", "spin": "doublet", "spins_tried": ["doublet"], "ωB97M-V_⟨S²⟩": 0.752, "coordination_number": 6, "shape": "octahedral", "bonds_to_the_centre": [{"donor": "H₂O", "B3LYP-D4_lengths_Å": [2.025, 2.026, 2.033, 2.034, 2.084, 2.084], "ωB97M-V_bond_orders": [0.41, 0.41, 0.41, 0.41, 0.35, 0.35]}], "ωB97M-V_charges_e": {"Ru": 1.47, "H₂O, on average": 0.26}, "ωB97M-V_spin_on_the_centre": 0.92, "most_positive_proton": {"on": "O", "ωB97M-V_charge_e": 0.459, "B3LYP-D4_bond_length_Å": 0.975}, "ωB97M-V_levels_eV": {"highest filled": -10.667, "lowest empty": -1.834}, "ωB97M-V_dipole_D": 0.03, "ωB97M-V_SMD_solvation_energy_kJ_per_mol": -1990.6, "B3LYP-D4_zero_point_energy_kJ_per_mol": 409.2, "symmetry_number": 24, "searched": {"relaxations by the learned potential": 396, "constitutions ranked by DFT": 6, "forms that DFT began to relax": 10}, "its_clusters_with_outer_waters": [{"hydrogen_bonds_given_to_the_outer_waters": 12, "hydrogen_bonds_taken_from_them": 2, "ωB97M-V_charge_on_them_e": 0.99, "B3LYP-D4_bonds_to_the_centre_Å": {"H₂O": [2.018, 2.02, 2.039, 2.05, 2.105, 2.11]}, "ωB97M-V_chemical_potential_less_that_with_no_outer_waters_kJ_per_mol": -108.7}, {"hydrogen_bonds_given_to_the_outer_waters": 12, "hydrogen_bonds_taken_from_them": 2, "ωB97M-V_charge_on_them_e": 0.98, "B3LYP-D4_bonds_to_the_centre_Å": {"H₂O": [2.026, 2.027, 2.041, 2.057, 2.096, 2.103]}, "ωB97M-V_chemical_potential_less_that_with_no_outer_waters_kJ_per_mol": -104.3}, {"hydrogen_bonds_given_to_the_outer_waters": 12, "hydrogen_bonds_taken_from_them": 2, "ωB97M-V_charge_on_them_e": 1.02, "B3LYP-D4_bonds_to_the_centre_Å": {"H₂O": [2.021, 2.027, 2.031, 2.058, 2.094, 2.121]}, "ωB97M-V_chemical_potential_less_that_with_no_outer_waters_kJ_per_mol": -104.6}]}, {"species": "CH₄N₂S", "spin": "singlet", "most_positive_proton": {"on": "N", "ωB97M-V_charge_e": 0.351, "B3LYP-D4_bond_length_Å": 1.014}, "ωB97M-V_most_negative_donor's_charge_e": -0.47, "ωB97M-V_levels_eV": {"highest filled": -8.419, "lowest empty": 1.038}, "ωB97M-V_dipole_D": 8.15, "ωB97M-V_SMD_solvation_energy_kJ_per_mol": -62.2, "B3LYP-D4_zero_point_energy_kJ_per_mol": 157.9, "symmetry_number": 2, "searched": {"relaxations by the learned potential": 88, "constitutions ranked by DFT": 1, "forms that DFT began to relax": 2}, "its_clusters_with_outer_waters": [{"hydrogen_bonds_given_to_the_outer_waters": 1, "hydrogen_bonds_taken_from_them": 2, "ωB97M-V_charge_on_them_e": -0.07, "ωB97M-V_chemical_potential_less_that_with_no_outer_waters_kJ_per_mol": 8.3}, {"hydrogen_bonds_given_to_the_outer_waters": 2, "hydrogen_bonds_taken_from_them": 2, "ωB97M-V_charge_on_them_e": -0.05, "ωB97M-V_chemical_potential_less_that_with_no_outer_waters_kJ_per_mol": 14.5}, {"hydrogen_bonds_given_to_the_outer_waters": 3, "hydrogen_bonds_taken_from_them": 3, "ωB97M-V_charge_on_them_e": -0.05, "ωB97M-V_chemical_potential_less_that_with_no_outer_waters_kJ_per_mol": 12.9}]}, {"species": "[Ru(CH₄N₂S)(H₂O)₅]³⁺", "spin": "doublet", "spins_tried": ["doublet"], "ωB97M-V_⟨S²⟩": 0.755, "coordination_number": 6, "shape": "octahedral", "opposite_each_other": ["H₂O and H₂O", "H₂O and H₂O", "H₂O and S of CH₄N₂S"], "bonds_to_the_centre": [{"donor": "S of CH₄N₂S", "B3LYP-D4_lengths_Å": [2.271], "ωB97M-V_bond_orders": [0.89]}, {"donor": "H₂O", "B3LYP-D4_lengths_Å": [2.068, 2.072, 2.093, 2.096, 2.128], "ωB97M-V_bond_orders": [0.37, 0.36, 0.35, 0.34, 0.27]}], "ωB97M-V_charges_e": {"Ru": 1.22, "CH₄N₂S": 0.62, "H₂O, on average": 0.23}, "ωB97M-V_spin_on_the_centre": 0.85, "most_positive_proton": {"on": "O", "ωB97M-V_charge_e": 0.456, "B3LYP-D4_bond_length_Å": 0.975}, "ωB97M-V_levels_eV": {"highest filled": -9.755, "lowest empty": -2.004}, "ωB97M-V_dipole_D": 6.59, "ωB97M-V_SMD_solvation_energy_kJ_per_mol": -1795.3, "B3LYP-D4_zero_point_energy_kJ_per_mol": 507.0, "symmetry_number": 4, "searched": {"relaxations by the learned potential": 396, "constitutions ranked by DFT": 10, "forms that DFT began to relax": 10}, "B3LYP-D4_harmonic_wavenumbers_cm⁻¹": "36 62 109 130 150 160 165 177 181 185 194 200 212 217 234 243 269 291 354 408 429 432 436 441 460 480 498 510 522 563 605 620 630 650 687 730 751 792 826 844 850 1071 1123 1406 1541 1594 1600 1605 1610 1614 1616 1653 3444 3526 3597 3652 3691 3700 3702 3705 3712 3761 3771 3776 3779 3789", "B3LYP-D4_atoms_Å": "Ru 0.000 0.000 0.000; N 3.077 -0.639 -3.299; C 2.611 -0.377 -2.086; N 3.333 -0.603 -1.005; S 0.992 0.326 -2.017; H 4.027 -0.985 -3.433; H 2.500 -0.508 -4.126; H 2.990 -0.329 -0.083; H 4.266 -1.008 -1.081; O 0.395 -2.027 0.110; O -1.101 -0.294 1.797; O -0.552 1.992 0.148; O 1.713 0.344 1.158; O -1.786 -0.324 -1.044; H -1.939 -1.246 -1.318; H -1.745 0.403 2.017; H 1.304 -2.300 0.332; H 0.157 2.660 0.168; H 1.866 1.277 1.396; H -2.574 -0.064 -0.533; H -0.579 -0.453 2.603; H -1.234 2.318 -0.466; H 1.731 -0.156 1.995; H 0.106 -2.584 -0.634", "its_clusters_with_outer_waters": [{"hydrogen_bonds_given_to_the_outer_waters": 10, "hydrogen_bonds_taken_from_them": 0, "ωB97M-V_charge_on_them_e": 0.85, "B3LYP-D4_bonds_to_the_centre_Å": {"S of CH₄N₂S": [2.306], "H₂O": [2.058, 2.064, 2.082, 2.098, 2.119]}, "ωB97M-V_chemical_potential_less_that_with_no_outer_waters_kJ_per_mol": -84.6}], "the_first_cluster's_B3LYP-D4_atoms_Å": "Ru 0.000 0.000 0.000; N 2.267 -0.607 -3.947; C 2.017 -0.320 -2.671; N 2.981 -0.372 -1.767; S 0.372 0.125 -2.272; H 3.211 -0.827 -4.261; H 1.521 -0.621 -4.635; H 2.807 -0.047 -0.810; H 3.927 -0.637 -2.037; O 0.650 -1.950 0.101; O -0.451 -0.167 2.026; O -0.744 1.925 -0.017; O 1.911 0.699 0.591; O -1.936 -0.672 -0.453; H -2.071 -1.554 -0.016; H -1.322 0.045 2.462; H 1.529 -2.144 0.553; H -0.132 2.580 0.422; H 1.867 1.697 0.662; H -2.593 -0.032 -0.065; H 0.305 -0.068 2.656; H -1.666 1.963 0.353; H 2.098 0.400 1.522; H -0.058 -2.524 0.481; O 1.251 3.436 3.713; H 0.586 2.816 4.054; H 2.079 3.165 4.140; O 3.051 -2.314 3.908; H 3.923 -2.331 4.334; H 2.507 -2.941 4.412; O 1.936 0.071 3.201; H 2.164 0.797 3.801; H 2.357 -0.746 3.561; O -3.227 1.353 0.729; H -4.093 1.771 0.503; H -3.279 1.027 1.655; O 2.983 -2.523 1.132; H 3.647 -1.894 0.811; H 3.038 -2.477 2.114; O 1.305 3.241 0.980; H 1.678 4.055 0.561; H 1.319 3.372 1.959; O -2.838 0.133 3.146; H -3.037 -0.836 3.233; H -2.905 0.510 4.036; O -1.756 -3.023 0.829; H -2.222 -2.932 1.700; H -2.084 -3.846 0.435; O -5.697 -3.365 2.693; H -6.321 -3.116 3.394; H -5.793 -4.327 2.612; O 2.324 5.493 -0.193; H 1.730 5.860 -0.867; H 3.157 5.331 -0.665; O -5.586 2.528 -0.020; H -6.371 1.985 0.154; H -5.765 3.366 0.436; O -3.140 -2.563 3.138; H -4.073 -2.883 3.027; H -2.805 -3.001 3.936"}], "notes_on_the_results": {"doubts": ["CH₄N₂S: In a cluster with outer waters: It has an imaginary wavenumber of 118i cm⁻¹, which was counted as real, so it may not be a minimum."]}, "run_times": ["a search by a learned potential (OrbMol-v2, with a cheap continuum), with single points by B3LYP-D4 in C-PCM water in PySCF, 6 runs (3 to 27 atoms): 18 to 429 s each on 8 vCPUs (AMD EPYC).", "relaxation of the likeliest forms by B3LYP-D4 in C-PCM water, in PySCF, 2 runs (19 atoms): 747 to 863 s each on 8 vCPUs (AMD EPYC).", "a search by a learned potential (OrbMol-v2, with a cheap continuum), with single points and forces by B3LYP-D4 in C-PCM water in PySCF, 2 runs (19 to 27 atoms): 160 to 451 s each on 8 vCPUs (AMD EPYC, Intel Xeon).", "relaxation of the likeliest forms by B3LYP-D4 in C-PCM water, in PySCF, 2 runs (3 to 8 atoms): 17 to 31 s each on 4 vCPUs (AMD EPYC).", "vibrations by B3LYP-D4 in C-PCM water, in PySCF, 2 runs (3 to 8 atoms): 5 to 77 s each on 4 vCPUs (AMD EPYC).", "def2-TZVPD single points in PySCF, in four functionals in SMD water, and in ωB97M-V also in C-PCM and a vacuum, 10 runs (3 to 24 atoms): 11 to 1,553 s each on 4 vCPUs (AMD EPYC, Intel Xeon).", "vibrations by B3LYP-D4 in C-PCM water, in PySCF, 2 runs (19 to 24 atoms): 388 to 893 s each on 16 vCPUs (AMD EPYC).", "a search of outer waters by a learned potential (OrbMol-v2, with a cheap continuum), 7 runs (44 to 60 atoms): 631 to 1,204 s each on 32 vCPUs (AMD EPYC, Intel Xeon).", "relaxation with outer waters by B3LYP-D4 in C-PCM water, in PySCF, 6 runs (44 to 55 atoms): 279 to 1,447 s each on 16 vCPUs (AMD EPYC, Intel Xeon).", "vibrations with outer waters by B3LYP-D4 in C-PCM water, in PySCF, 16 runs (44 to 60 atoms): 1,259 to 4,117 s each on 32 vCPUs (AMD EPYC, Intel Xeon).", "def2-TZVPD single points in PySCF, in three functionals in SMD water, 6 runs (44 to 55 atoms): 556 to 2,246 s each on 16 vCPUs (AMD EPYC, Intel Xeon).", "relaxation of the likeliest forms by B3LYP-D4 in C-PCM water, in PySCF, 2 runs (24 atoms): 900 to 1,002 s each on 16 vCPUs (AMD EPYC, Intel Xeon).", "relaxation with outer waters by B3LYP-D4 in C-PCM water, in PySCF (60 atoms): 3,819 s on 32 vCPUs (AMD EPYC).", "def2-TZVPD single points in PySCF, in three functionals in SMD water (60 atoms): 1,405 s on 32 vCPUs (AMD EPYC)."]}